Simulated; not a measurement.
{"formula": "Na2Ge2S5", "space_group": "Cmcm", "property": "Bader charges", "method": {"name": "r²SCAN, with Bader's analysis of the density", "program": "our DFT code", "known_error": "In our tests on over 100 crystals, our DFT code's and VASP's mean charges of an element differed by 0.01 e in the median, and by about 0.3 e at most, in perchlorates, where our DFT code's match a calculation with all the electrons."}, "notes": ["Sites are numbered by element in the order of the structure's list, and are given only where an element's atoms differ by 0.05 e or more.", "A Bader charge is not an oxidation state: in a salt it's usually smaller, and in an alloy it also counts how the atoms share the space.", "Our own script averages the atoms' charges, and gives any maximum of the density on a bond between two like atoms of a non-metal or metalloid to those atoms.", "The remaining notes are on the crystal's structure and ground state.", "A real form can lie above another if it is made at high pressure or temperature. DFT can also misrank two forms, as r²SCAN puts rutile above anatase, and hcp Co above bcc.", "The gap in r²SCAN is typically 20 to 30% too narrow, by our tests."], "caution": "The crystal's structure or ground state is in some doubt; see the notes after the results.", "structure": {"cell": {"a": 12.898, "b": 12.924, "c": 10.589}, "sites": [["Na", "8e", 0.1486, 0, 0], ["Na", "8g", 0.1635, 0.2524, 0.25], ["Ge", "8f", 0, 0.2554, 0.5807], ["Ge", "8g", 0.1384, 0.546, 0.25], ["S", "4c", 0, 0.4436, 0.25], ["S", "4c", 0, 0.8462, 0.25], ["S", "8f", 0, 0.1571, 0.0829], ["S", "8g", 0.2255, 0.9522, 0.25], ["S", "16h", 0.1446, 0.3524, 0.5779]], "relaxed_in": "r²SCAN", "starting_structure": "a measured one from the Crystallography Open Database"}, "values": {"mean_charges_e": {"Na": 0.88, "Ge": 1.42, "S": -0.92}, "charges_of_unlike_sites_e": {"S1": -0.84, "S2": -0.79, "S3": -1.07, "S4": -1.02, "S5": -0.86}, "mean_basin_volumes_Å3": {"Na": 11.0, "Ge": 12.7, "S": 34.6}}, "ground_state": {"method": "r²SCAN", "program": "our DFT code", "energy_above_hull_meV_per_atom": 7, "magnetic_order": "none"}, "notes_on_the_results": {"notes": ["The remaining notes are on the crystal's structure and ground state.", "The crystal lies 7 meV per atom above another structure of this formula, one built by analogy with a form of Na₂Ge₂Se₅, in space group Pna2_1."]}, "run_times": {"this_property": ["Our DFT code, r²SCAN single point with Bader charges (36 atoms, 48 k-points): 19 s on 16 vCPUs (AMD EPYC)."]}}